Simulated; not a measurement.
{"formula": "Rb2MgSiS4", "space_group": "Fddd", "property": "band gap", "method": {"name": "HSE06, without phonons or spin–orbit coupling, but for the values that name the coupling", "program": "dft", "known_error": "In our tests on crystals other than halides to which it gave 4 to 6 eV, HSE06 missed 14 measured band gaps by 0.4 eV on average, nearly always too narrow, and 28 edges of absorption by as much, either way."}, "values": {"band_gap_eV": 4.07, "gap_type": "direct", "valence_top_at": "Γ", "conduction_bottom_at": "Γ", "least_direct_gap_eV": 4.07, "band_gap_with_spin_orbit_eV": 4.07}, "structure": {"origin_choice": 2, "cell": {"a": 5.804, "b": 13.172, "c": 23.694}, "sites": [["Rb", "16g", 0.125, 0.125, 0.303], ["Mg", "8a", 0.125, 0.125, 0.125], ["Si", "8b", 0.125, 0.125, 0.625], ["S", "32h", 0.0904, 0.2803, 0.824]], "relaxed_in": "r²SCAN+rVV10", "starting_structure": "a calculated one from the Alexandria database"}, "ground_state": {"method": "r²SCAN+rVV10", "program": "dft", "energy_above_hull_meV_per_atom": 58, "band_gap_eV": 3.5, "magnetic_order": "none"}, "notes_on_the_results": {"notes": ["Spin–orbit coupling doesn't change the gap in r²SCAN on this structure, and so is taken not to change HSE06's."]}, "run_times": {"this_property": ["HSE06 single point with band energies (16 atoms, 15 k-points, bands at 6 k-points): 27 s on 16 vCPUs (Intel Xeon).", "r²SCAN single point, 2 runs (16 atoms): 11 s (20 k-points) and 22 s (120 k-points) on 4 vCPUs (Intel Xeon).", "r²SCAN single point with band energies (16 atoms, 20 k-points, bands at 42 k-points): 19 s on 16 vCPUs (Intel Xeon).", "r²SCAN single point with band energies (16 atoms, 20 k-points, bands at 9 k-points): 12 s on 4 vCPUs (Intel Xeon).", "r²SCAN+SOC single point with band energies (16 atoms, 20 k-points, with a search for the band edges over many further k-points): 18 s on 16 vCPUs (Intel Xeon).", "Together these used 20 vCPU-minutes.", "Of these, the runs added for a study of the band edges with spin–orbit coupling (methods run: r²SCAN, r²SCAN+SOC) used 13 vCPU-minutes.", "A calculation may also rest on runs that weren't added for it."]}}